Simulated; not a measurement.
{"formula": "HgAl2Se4", "space_group": "Fd-3m", "property": "electronic permittivity and Born charges", "method": {"name": "HSE06 perturbation theory, with the ions held, on the structure from r²SCAN", "program": "dft", "known_error": "In our tests of HSE06 on 19 crystals without moments, the electronic permittivity was typically 2% from the measured one, and at worst 35% too low."}, "notes": ["The structure's stability wasn't tested in HSE06.", "The values leave out spin–orbit coupling.", "The remaining notes are on the crystal's structure and ground state.", "A real form can lie above another if it is made at high pressure or temperature. DFT can also misrank two forms, as r²SCAN puts rutile above anatase, and hcp Co above bcc.", "With spin–orbit coupling a gap in r²SCAN is usually too narrow, so it needn't be nearer the real one than the gap without."], "caution": "Some of these results are doubtful; see the notes after them.", "values": {"electronic_permittivity": null, "refractive_index": null, "principal_refractive_indices": null, "birefringence": null, "reflectance_below_the_gap": null, "electronic_polarisability_Å3_per_formula_unit": null, "electronic_permittivity_tensor": null, "born_charges_e": null}, "structure": {"origin_choice": 2, "cell": {"a": 10.89}, "sites": [["Hg", "8a", 0.125, 0.125, 0.125], ["Al", "16d", 0.5, 0.5, 0.5], ["Se", "32e", 0.2642, 0.2642, 0.2642]], "relaxed_in": "r²SCAN", "starting_structure": "a calculated one from the Materials Project"}, "ground_state": {"method": "r²SCAN", "program": "dft", "energy_above_hull_meV_per_atom": 55, "magnetic_order": "none"}, "notes_on_the_results": {"notes": ["The numbers that follow are only as calculated, and are too unsure to count as results. The response to a field didn't converge with the k-points of our usual mesh, and no finer one was run. The DFT code puts the error of ε∞ at 0.59.", "Electronic permittivity ε∞, with the ions held: 8.15. Well below the gap and above the vibrations, the mean gives a refractive index of 2.854.", "Born charges in e, as means over directions: Hg +2.87, Al +3.27 (principal values +2.94, +2.94 and +3.94), Se −2.35 (principal values −2.94, −2.06 and −2.06).", "Where the gap without exact exchange is narrow or closed, as it is here, HSE06's electronic permittivity can be far off.", "The remaining notes are on the crystal's structure and ground state.", "The crystal lies 55 meV per atom above another structure of this formula, a measured one (COD 1537368) in space group I-4.", "Without spin–orbit coupling, a narrow gap in r²SCAN of a compound of Sb, Te, Hg or Tl can be too wide as well as too narrow."]}, "run_times": {"this_property": ["HSE06 single point (14 atoms, 3×3×3 k-mesh): 14 s on 16 vCPUs (Intel Xeon).", "HSE06 DFPT permittivity and Born charges with their ground state (14 atoms, 3×3×3 k-mesh, 6×6×6 k-mesh for the field's response in a reduced basis, 2×2×2 k-mesh for the exact exchange in that response): 8.9 min on 32 vCPUs (Intel Xeon).", "Together these used 4.8 vCPU-hours."]}}